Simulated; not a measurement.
{"formula": "AgNi2RuO6", "space_group": "R3", "property": "piezoelectric response", "method": {"name": "r²SCAN+U (U = 2.4 eV on Ni), from the Berry phases and stresses of strained cells, the Born charges and the vibrations at Γ, at 0 K, with those charges from Berry phases, and with the electronic permittivity in HSE06, in its magnetic order", "program": "dft", "known_error": "In our tests of r²SCAN on three crystals like wurtzite, d₃₃ was 2 to 20% from the measured one, and a soft crystal's coefficients, or those whose electrons' and atoms' parts largely cancel, can be much further off; none of those tests was on a magnet."}, "notes": ["Perturbation theory here doesn't take r²SCAN with spin, so the electronic permittivity, on which k² and g rest in part, is HSE06's. In our tests HSE06's electronic permittivity was 5% below the measured one in MnO, and 7 to 25% below PBEsol+U's in four oxides.", "The coefficients are the independent ones of one domain, in Voigt's notation, with x along a and y in the plane of a and b. e is for a held strain, and d for a free crystal. Both change sign in the inverted crystal.", "The remaining notes are on the crystal's structure and ground state.", "r²SCAN+U can choose the wrong magnetic order, or give one to a crystal that really has none."], "caution": "The crystal's structure or ground state is in some doubt; see the notes after the results.", "values": {"largest_longitudinal_e_C_per_m2": 0.83, "largest_longitudinal_d_pC_per_N": 3.9, "largest_shear_d_pC_per_N": 7.0, "size_of_hydrostatic_d_pC_per_N": 3.2, "largest_longitudinal_g_mV_m_per_N": 14.9, "largest_thickness_coupling_k2_percent": 1.1, "largest_shear_thickness_coupling_k2_percent": 1.0, "largest_clamped_film_e31f_C_per_m2": 0.62, "largest_harvesting_figure_GPa": 1.6, "e_C_per_m2": {"e11": -0.35, "e14": 0.03, "e15": -0.24, "e22": 0.22, "e31": -0.34, "e33": -0.83}, "d_pC_per_N": {"d11": -2.6, "d14": 0.3, "d15": -3.1, "d22": 1.7, "d31": 0.4, "d33": -3.9}, "elastic_constants_GPa": {"C11": 269, "C12": 139, "C13": 124, "C33": 233, "C44": 75.0, "C14": 0.1, "C15": 1.7}}, "structure": {"cell": {"a": 5.136, "c": 14.003}, "sites": [["Ag", "3a", 0, 0, 0], ["Ni", "3a", 0, 0, 0.2038], ["Ni", "3a", 0, 0, 0.7073], ["Ru", "3a", 0, 0, 0.5067], ["O", "9b", 0.0023, 0.3485, 0.7778], ["O", "9b", 0.0597, 0.6915, 0.2689]], "relaxed_in": "r²SCAN+U (U = 2.4 eV on Ni)", "starting_structure": "a calculated one from the Alexandria database"}, "ground_state": {"method": "r²SCAN+U", "program": "dft", "energy_above_hull_meV_per_atom": 54, "magnetic_order": "ferrimagnetic"}, "notes_on_the_results": {"notes": ["For one entry of the Born tensor of the site Ru, r²SCAN+U gives 4.82 e and HSE06 gives 7.09 e. So large a difference is rare in our runs, and either calculation's Born charges may be far off, as may any figure that rests on them.", "The longitudinal e is largest in size along c, at −0.83 C/m². Of that, −0.81 comes from the electrons with the atoms held, and −0.02 from the atoms' shifts.", "A plate's most nearly longitudinal thickness vibration has a coupling k² of up to 1.1%, with the plate's normal along c. Along it, the static permittivity with the cell held is 30.1, and the stiffness against stretching is 233 GPa. A shear thickness vibration's k² is up to 1.0%, with the normal along (x, y, z) = (0.59, 0.67, 0.45). Its motion is along (x, y, z) = (−0.32, 0.70, −0.63), with an e of 0.42 C/m² in size and a stiffness at zero field of 68.4 GPa. The static permittivity along that normal is 27.2.", "In a film that its substrate holds in the plane, the transverse coefficient e₃₁,f, which is the charge on its faces for a stretch in the plane, is up to 0.62 C/m² in size, with the film's normal along (x, y, z) = (0.33, 0.95, 0.00). With that normal, e₃₁,f is −0.62 C/m² for a stretch along (x, y, z) = (0.94, −0.33, 0.06), against −0.19 for one across that. Of the −0.62, −0.61 comes from the electrons with the atoms held, and −0.01 from the atoms' shifts. The harvesting figure e₃₁,f²/ε is up to 1.6 GPa, with the normal along (x, y, z) = (0.33, 0.95, 0.00), where the film's relative permittivity is 26.6.", "In size, the largest longitudinal d is 3.9 pC/N, along c. The largest voltage coefficient g of a plate with electrodes on its faces, which is d over the free crystal's permittivity, both along its normal, is 14.9 mV m/N, along (x, y, z) = (0.93, 0.18, 0.32). The largest shear coefficient of any cut is 7.0 pC/N in size, with the field along (x, y, z) = (0.75, 0.66, 0.00), and the shear in a plane that contains the field. The hydrostatic coefficient, which is the polarisation that an equal pressure on all sides gives, is 3.2 pC/N in size. For a field along the polar axis, in whichever sense gives the larger result, the least of the three principal strain coefficients is −0.4 pC/N. That is no further from zero than its error of 0.8 pC/N, so its sign isn't settled.", "A comparison in PBEsol, with a U of 5 eV on Ag, 6.2 eV on Ni and 3.5 eV on Ru, on the crystal relaxed again, gave no result. In PBEsol+U the least direct gap is only 0.29 eV, under our limit of 0.3 eV, below which the response to a field may not be converged. That relaxation, and any run in PBEsol with phonons or Berry phases, count in this record's times, but not in its values.", "The remaining notes are on the crystal's structure and ground state.", "The crystal has moments on Ag and Ru, which have no U, and in our tests on such compounds the gap in r²SCAN+U was typically a third of HSE06's.", "The ground state leaves out spin–orbit coupling, which is strong on Ru, and can change or remove the moments, and with them the order and any gap."]}, "run_times": {"this_property": ["r²SCAN+U finite-difference Γ-point phonons with their ground state (10 atoms, 432 k-points, spin-polarised): 11 min on 16 vCPUs (Intel Xeon).", "r²SCAN+U single point with Berry-phase polarisation, 26 runs (10 atoms, spin-polarised): from 19 s (8×8×8 k-mesh) to 2.0 min (9×9×9 k-mesh) on 16 vCPUs, summing to 24 min.", "HSE06 single point (10 atoms, 98 k-points, spin-polarised): 65 s on 16 vCPUs (AMD EPYC).", "HSE06 DFPT permittivity and Born charges with their ground state (10 atoms, 98 k-points, further k-points of its own for the field's response, spin-polarised): 3.9 min on 32 vCPUs (Intel Xeon).", "PBEsol+U single point, 14 runs (10 atoms, spin-polarised): from 11 s (98 k-points) to 51 s (8×8×8 k-mesh) on 4 vCPUs (Intel Xeon), summing to 6.1 min.", "PBEsol+U search for the lowest filling of the orbitals, 2 runs (10 atoms, 25 k-points, spin-polarised, light settings): 7 to 21 s each on 4 vCPUs (Intel Xeon).", "PBEsol+U relaxation (10 atoms, 200 k-points, spin-polarised, 6 steps): 27 s on 16 vCPUs (Intel Xeon).", "PBEsol+U single point with band energies (10 atoms, 7×7×7 k-mesh, bands at 250 k-points, spin-polarised): 28 s on 16 vCPUs (Intel Xeon).", "PBEsol+U single point with band energies, 2 runs (10 atoms, 7×7×7 k-mesh, bands at 45 k-points, spin-polarised): 50 to 62 s each on 4 vCPUs (Intel Xeon).", "Together these used 12 vCPU-hours."]}}